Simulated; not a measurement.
{"formula": "Ta9VO25", "space_group": "I-4", "property": "point defect", "of": {"defect": "Ta on V's site"}, "method": {"name": "DD-RSH-CAM supercell at one k-point, with the atoms held where r²SCAN left them after a search in PBEsol, and corrected for its size", "program": "VASP 6.6.1, with our DFT code for the band gap and the permittivities, and pydefect 0.10.1 for the correction", "known_error": "This sort of defect wasn't checked systematically, but donors' levels deeper than 0.1 eV were 0.4 eV from measured ones on average, and anion vacancies' 0.2 eV."}, "notes": ["Charges from +4 to −2 were calculated, in a supercell of 105 atoms whose images lie 11.5 Å apart. There, at one mean-value k-point, away from Γ, VASP relaxed 20 defect structures with PBEsol, and then, with r²SCAN, the best at each charge that the defect held. A relaxation stops, often at its first step in the second functional, once it is predicted to gain under 4 meV more in the first or 8 meV in the second, and that gain is counted. One that runs out of steps may have up to 50 meV left. The size correction (after Kumagai and Oba) uses a static permittivity of 35 to 55 by axis.", "VASP then ran DD-RSH-CAM on four of the defect's structures and on the perfect cell, with the atoms held. Those are the states that were stable in r²SCAN or might become so, and the hybrid hasn't tested any other charge. The valence-band top is the perfect cell's highest level, moved by r²SCAN's step from its k-point to the true top, and the gap of 5.3 eV is DD-RSH-CAM's by our DFT code. These values leave out spin–orbit coupling, which hardly changes the ground state's gap. DD-RSH-CAM's share of exact exchange falls from 100% at short range to 21% at long range, which is the inverse of the crystal's electronic permittivity, and is half way between at 0.4 Å. Where a band edge is made of d levels whose shell isn't full, DD-RSH-CAM's gap can be far too wide: by 1 to 3 eV in the monoxides from MnO to NiO (Liu et al., 2020, J. Phys.: Condens. Matter 32, 015502). In our tests it is 0.7 eV too wide in TiO₂, whose shell is empty, and in LiCoO₂, whose cobalt has no moment, it is 6.5 eV where HSE06 gives 4.2.", "Where Ta has a partly filled d or f shell, its levels are less sure, since its structures and spins are r²SCAN's, and a hybrid too can misplace such a shell.", "An electron that might trap itself beside it wasn't sought. Only the nearest neighbours are listed, so longer bonds may be left out.", "The remaining notes are on the crystal's structure and ground state.", "In our tests on thirteen oxides of pentavalent V, the gap in r²SCAN was from 13% narrower than the measured one to 30% wider, and more often wider."], "caution": "Some of these results are doubtful; see the notes after them.", "values": {"host_band_gap_eV": 5.29, "stable_charges": null, "transition_levels": [{"charges": "+3/0", "above_valence_band_eV": null, "below_conduction_band_eV": null}]}, "structure": {"cell": {"a": 15.734, "c": 3.828}, "sites": [["Ta", "2a", 0, 0, 0], ["Ta", "8g", 0.1033, 0.2201, 0.9984], ["Ta", "8g", 0.1184, 0.6764, 0.997], ["V", "2c", 0, 0.5, 0.25], ["O", "2b", 0, 0, 0.5], ["O", "8g", 0.0114, 0.7211, 0.9954], ["O", "8g", 0.052, 0.1157, 0], ["O", "8g", 0.0563, 0.4275, 0.4885], ["O", "8g", 0.1128, 0.2524, 0.4975], ["O", "8g", 0.1475, 0.6585, 0.5024], ["O", "8g", 0.1767, 0.7833, 0.0066]], "relaxed_in": "r²SCAN", "starting_structure": "a calculated one from the Materials Project"}, "ground_state": {"method": "r²SCAN", "program": "our DFT code", "energy_above_hull_meV_per_atom": 0, "magnetic_order": "none"}, "notes_on_the_results": {"notes": ["The study in r²SCAN has these doubts. The closed shell at a charge of +2 came out unstable beside a stable open one, from whose structure it wasn't started. So a lower form or spin of it may have been missed, and its energy and levels aren't settled. The hybrid ran only on its structures, so a level beside a charge of +2 isn't settled here either.", "As the Fermi level rises through the gap, the defect's charge seems to go from +3 to 0. (+3/0) isn't settled, and came out 2.05 eV above the valence-band top and 3.24 eV below the conduction-band bottom. It takes more than one electron at once (negative U), and there the charge +2 lies 0.58 eV higher and +1 lies 0.91 eV higher. No negative state was found to be stable in the gap.", "Counting from the valence-band top, the study from r²SCAN's energies, in HSE06's gap of 4.0 eV, has (+3/0) at 1.07 eV. That puts (+3/0) 2.98 eV below HSE06's conduction-band bottom. Not all of that study's levels are settled.", "At a charge of 0, it has 4 O at 1.84 Å, where V had 4 O at 1.71 Å. At a charge of +3, with one unpaired electron and 67% of the atoms' spin on one O, it has 6 O at 1.82 to 2.14 Å, where V had 4 O at 1.71 Å, and lies 1.4 Å off the site, and one O atom has moved 1.4 Å towards the defect's site.", "At a charge of +3, DD-RSH-CAM leaves a force of 2.1 eV/Å, net of any in the perfect cell, on an atom, so that state might gain up to some tenths of an eV by relaxing."]}, "run_times": {"this_property": ["Our DFT code, r²SCAN DFPT permittivity and Born charges with their ground state (35 atoms, 24 k-points, further k-points of its own for the field's response): 47 s on 16 vCPUs (AMD EPYC).", "Our DFT code, RPA@r²SCAN dielectric matrix at one q-point with its ground state (35 atoms, 3 k-points, 1,977 empty bands, 150 eV screening cutoff): 2.6 min on 16 vCPUs (AMD EPYC).", "Our DFT code, DD-RSH-CAM single point (35 atoms, 24 k-points): 4.2 min on 16 vCPUs (AMD EPYC).", "Our DFT code, DD-RSH-CAM's screened stand-in single point with band energies (35 atoms, 24 k-points, bands at 3 k-points): 6.2 min on 16 vCPUs (AMD EPYC).", "Our DFT code, r²SCAN single point (35 atoms, 24 k-points): 26 s on 4 vCPUs (AMD EPYC).", "Our DFT code, HSE06 single point with band energies (35 atoms, 24 k-points, bands at 3 k-points): 5.2 min on 16 vCPUs (AMD EPYC).", "Our DFT code, r²SCAN single point with band energies (35 atoms, 40 k-points, bands at 4 k-points): 15 s on 16 vCPUs (AMD EPYC).", "Our DFT code, r²SCAN DFPT Γ-point phonons, permittivity and Born charges with their ground state (35 atoms, 24 k-points, further k-points of its own for the field's response): 2.6 min on 16 vCPUs (AMD EPYC).", "Our DFT code, r²SCAN DFPT Γ-point phonons with their ground state (35 atoms, 80 k-points): 4.8 min on 16 vCPUs (AMD EPYC).", "pydefect, finite-size charge corrections, 28 runs: 2 to 6 s each on 4 vCPUs, summing to 76 s.", "Its runs, timed or not, include those on the perfect crystal, and the semilocal search for the defect's structures."]}}